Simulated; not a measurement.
{"formula": "ZrH2I2Br2", "space_group": "C2/m", "property": "refractive index and optical absorption", "method": {"name": "r²SCAN+rVV10 by independent particles, moved to HSE06's gap, without excitons, local fields, phonons or spin–orbit coupling", "program": "dft", "known_error": "In our tests on 54 crystals with direct gaps over 1.2 eV, it missed the refractive index measured below the gap by 3% on average, while Abbe numbers were about a quarter too high, and absorption near the edge was often only half the measured."}, "notes": ["Local fields would lower the index and the absorption most for light polarised perpendicular to its chains. If p, d or f levels of I form a band edge, spin–orbit coupling mixes them, which can brighten a weak or forbidden transition, though not one that parity forbids, and can shrink the spread between polarisations.", "The onsets share the error of HSE06's gap. In our tests on 150 semiconductors to which it gave 1 to 4 eV, HSE06 missed the measured gap by 0.3 eV on average, and was up to about 1 eV too narrow in ionic ones.", "Coordinates of k are in the reciprocal axes of the conventional cell.", "The remaining notes are on the crystal's structure and ground state.", "The gap of a halide in r²SCAN+rVV10 is typically 25 to 35% too narrow, by our tests.", "With spin–orbit coupling a gap in r²SCAN+rVV10 is usually too narrow, so it needn't be nearer the real one than the gap without."], "caution": "Some of these results are doubtful; see the notes after them.", "structure": {"cell": {"a": 13.634, "b": 4.095, "c": 9.535, "beta": 131.55}, "sites": [["Zr", "2a", 0, 0, 0], ["H", "4i", 0.0349, 0, 0.5215], ["I", "4i", 0.432, 0, 0.142], ["Br", "4i", 0.2341, 0, 0.3113]], "relaxed_in": "r²SCAN+rVV10", "starting_structure": "a calculated one from the Alexandria database"}, "values": {"refractive_index_at_long_wavelengths": 2.2, "electronic_permittivity": 4.86, "refractive_index_at_589_nm": 2.64, "refractive_index_at_589_nm_by_polarisation": {"along c": 2.31, "perpendicular to the bc plane": 2.41, "along b": 3.13}, "birefringence_at_long_wavelengths": 0.155, "birefringence_at_589_nm": 0.823, "abbe_number": null, "onset_of_direct_absorption_at_1_per_μm_eV": 2.07, "onset_above_band_gap_eV": 0.12, "onset_of_direct_absorption_at_10_per_μm_eV": 2.23, "direct_absorption_at_589_nm_per_μm": 2.2, "efficiency_of_an_ideal_solar_cell_0.5_μm_thick_by_direct_absorption_percent": 20.1}, "ground_state": {"method": "r²SCAN+rVV10", "program": "dft", "energy_above_hull_meV_per_atom": 47, "magnetic_order": "none"}, "notes_on_the_results": {"notes": ["Every transition is moved up by 0.61 eV, which makes the least direct gap 1.96 eV, as in HSE06. That is also its band gap, to within 0.02 eV.", "The transition across r²SCAN+rVV10's least direct gap, at the zone-boundary point k = (1, 0, 0), is forbidden or nearly so: its Kane energy 2|p|²/m is under 0.01 eV. The first transition at that point whose mean Kane energy is 1 eV or more lies 1.26 eV higher.", "Some polarisation reaches 1 per μm at 1.99 eV, and at 3.44 eV all of them do, a spread of 1.44 eV. The first polarisation lies at 20° from a and the last at 66° from c, 86° apart.", "Up to 9 eV, the mean ε₂, smoothed by 0.1 eV, has 5 peaks, of which the lowest in energy and the most prominent are 1.7 at 2.3 eV, 8.4 at 3.9 eV, 4.9 at 5.9 eV and 3.6 at 8.1 eV.", "Light of 589 nm lies above the direct gap, so the index there is the real part of a complex one, which we haven't tested and which can change fast with the wavelength. The mean index doesn't rise from 656 nm to 486, where it is 2.42 and 2.31, so it has no Abbe number.", "Sunlight (AM1.5G) offers 15.8 mA/cm² above the band gap of 1.95 eV, of which a film 500 nm thick on a mirror, with no reflection at its front, absorbs 13.3. With only the radiative loss of a perfect absorber with that gap, a film's efficiency would be 20.1%.", "Spin–orbit coupling, which is left out, narrows the least direct gap by 0.13 eV, and may move the onsets by as much."]}, "run_times": {"this_property": ["HSE06 single point with band energies (7 atoms, 81 k-points, bands at 9 k-points): 27 s on 16 vCPUs (Intel Xeon).", "r²SCAN+rVV10 single point with independent-particle optics (7 atoms, 81 k-points, 72 bands, k·p interpolation between the k-points): 40 s on 4 vCPUs (Intel Xeon).", "r²SCAN+rVV10 single point with independent-particle optics (7 atoms, 81 k-points, 1 k-point for the optics, 17 empty bands): 41 s on 4 vCPUs (Intel Xeon).", "Together these used 13 vCPU-minutes."]}}